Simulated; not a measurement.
{"formula": "U2Pu3O10", "space_group": "C2/m", "property": "relaxed structure and formation energy", "method": {"name": "r²SCAN+U (U = 1 eV on uranium and 1 eV on Pu)", "program": "dft", "known_error": "On 18 oxides and halides of Np and Pu in our tests, each left out of the fit of its elements' energies, it missed measured formation enthalpies by 0.04 eV per atom on average, but, partly against estimated enthalpies, it put some halides 0.05 to 0.27 too low. Its competing phases and elements may have used any of our builds. Put on one zero, their energies agreed within 0.13 meV per atom in nine of ten, but about one magnetic run in fifty ended in another state."}, "notes": ["A learned potential took the relaxation's first steps, and DFT finished it. No distortion of lower symmetry was looked for, except any that an order of spins or orbitals brings, so the crystal may be unstable against one.", "The values with spin–orbit coupling rest on a further run, with no atom moved and the spins started along c. All the others leave it out.", "The hull is built from a list of measured and predicted phases of these elements, in the same method. Most of those were relaxed by a learned potential and then loosely by DFT, which in a few left the potential's cell as it was.", "The energies of the metals with a U, and of O₂, F₂ and Cl₂, each have a shift that is fitted to measured formation enthalpies.", "The density takes Pu's mass number as 244.", "A label such as Pu1 counts that element's sites, in the structure's order.", "The formation energy is relative to uranium's fitted energy, Pu's fitted energy and O₂'s fitted energy.", "Our list of phases has no other structure of this formula, so none was compared.", "The moments on uranium and plutonium are the spins alone, without the orbital moment, which opposes the spin and is usually as large or larger. The real moments on uranium and plutonium, and their order, may be quite different, or they may vanish.", "Uranium and plutonium have no stable isotopes, so this crystal is radioactive.", "The formation energy isn't corrected for spin–orbit coupling.", "In our tests on UO₂, CeO₂ and CeF₃, the gap in r²SCAN+U was about 1 to 3 eV too narrow (against the measured gaps in Chen and Kaltsoyannis, J. Phys. Chem. C 126, 11426, 2022; Lukens et al., Chemical Science, 2023; and Itoh et al., Journal of Luminescence, 2009).", "r²SCAN+U can choose the wrong magnetic order, or give one to a crystal that really has none."], "caution": "Some of these results are doubtful; see the notes after them.", "values": {"formation_energy_eV_per_atom": -3.646, "energy_above_hull_meV_per_atom": 5, "band_gap_eV": 0.19, "gap_is_direct": false, "least_direct_gap_eV": 0.36, "density_g_per_cm3": 11.34, "volume_Å3_per_atom": 13.36, "magnetic_order": "ferromagnetic", "kind_of_order_is_decided_in_this_method": true, "net_moment_μB_per_formula_unit": 16.0, "band_gap_with_spin_orbit_eV": 0.2, "dimensions_of_bonding": 3, "is_polar": false, "nearest_neighbours_Å": {"Pu–O": 2.33, "U–O": 2.34}, "neighbours": {"U": "8 O (4 at 2.34, 2 at 2.35 and 2 at 2.36 Å) [UO₈ cube]", "Pu1": "8 O (4 at 2.35 and 4 at 2.36 Å) [PuO₈ cube]", "Pu2": "8 O at 2.33 to 2.37 Å [PuO₈ cube]", "O1": "2 U at 2.35 Å and 2 Pu at 2.36 Å", "O2": "2 U at 2.34 and 2.36 Å and 2 Pu at 2.35 and 2.37 Å", "O3": "3 Pu (1 at 2.33, 1 at 2.35 and 1 at 2.36 Å) and 1 U at 2.34 Å"}, "shortest_distances_of_other_pairs_Å": {"Pu–Pu": 3.83, "U–Pu": 3.83, "U–U": 3.84}, "lowest_mixture_of_other_formulas": [{"formula": "UPuO4", "space_group": "R-3m", "share_of_atoms": 0.6, "formation_energy_eV_per_atom": -3.659, "structure_is_from": "Alexandria"}, {"formula": "UPu3O8", "space_group": "Cmmm", "share_of_atoms": 0.4, "formation_energy_eV_per_atom": -3.639, "structure_is_by_analogy": true}], "energy_above_that_mixture_meV_per_atom": 5}, "structure": {"cell": {"a": 12.136, "b": 5.432, "c": 8.595, "beta": 134.99}, "sites": [["U", "4i", 0.2006, 0, 0.8003], ["Pu", "2a", 0, 0, 0], ["Pu", "4i", 0.3991, 0, 0.5997], ["O", "4h", 0, 0.2497, 0.5], ["O", "8j", 0.1014, 0.2507, 0.9021], ["O", "8j", 0.2002, 0.2524, 0.3009]], "relaxed_in": "r²SCAN+U (U = 1 eV on uranium and 1 eV on Pu)", "before_relaxation": {"source": "a guess, made by putting other elements into another crystal's structure, and relaxing or resizing it with learned potentials", "space_group": "C2/m", "cell": {"a": 12.051, "b": 5.401, "c": 8.515, "beta": 134.66}, "sites": [["U", "4i", 0.2001, 0, 0.7993], ["Pu", "2a", 0, 0, 0], ["Pu", "4i", 0.3997, 0, 0.5987], ["O", "4h", 0, 0.2433, 0.5], ["O", "8j", 0.1031, 0.2493, 0.8983], ["O", "8j", 0.2013, 0.2541, 0.296]]}}, "notes_on_the_results": {"notes": ["Through its 8 O, U shares edges with 3 U and 9 Pu. Through its 8 O, each Pu shares edges with 6 U and 6 Pu.", "The relaxed crystal is itself among the listed phases, one built by analogy with a form of Y₃U₂O₁₀.", "An order of the f orbitals shifts atoms by up to 0.05 Å, which is averaged out in the structure that is given. Before that averaging, U has 8 O at 2.31 to 2.41 Å; Pu2 has 8 O at 2.32 to 2.40 Å.", "Occupations of the f shells' natural orbitals, out of 1 for each spin, with U = 1 eV on Pu and 1 eV on uranium: U, majority 0.93, 0.89, 0.18, 0.08, 0.07, 0.06, 0.05 and minority 0.14, 0.06 × 2, 0.05 × 2, 0.04 × 2; Pu1, majority 0.99 × 3, 0.98, 0.27, 0.18, 0.10 and minority 0.13, 0.05 × 2, 0.04, 0.03 × 3; Pu2, majority 0.99 × 4, 0.19, 0.17, 0.14 and minority 0.14, 0.06 × 2, 0.04 × 2, 0.03 × 2. These 5f orbitals are found without spin–orbit coupling, which would mix them, so the real states are combinations of them.", "The electrons with a U may settle in several states, and this is the lowest that a search found in this cell. The orbitals with a U have less symmetry than the starting structure, and the atoms were free to follow.", "The band gap is indirect, from a point near k = (0.95, 0.32, −0.58) to the zone-boundary point k = (0, 0, 0.5). Both edges of the gap belong to the majority spin. The least direct gap within one spin lies at a point near k = (1, 0.2, −0.5). Here k is in the reciprocal axes of the conventional cell.", "Spin–orbit coupling changes the gap by at most a third, and on average narrows the direct gaps by under a third of the least one, so the bands are taken not to be inverted by it."]}, "run_times": {"relaxation_and_ground_state": ["The learned potential PET-OMat, first guess at the structure, which DFT may not use (15 atoms): 10 s on 4 vCPUs (AMD EPYC).", "r²SCAN+U single point, 6 runs (15 atoms, spin-polarised): from 35 s (36 k-points, light settings) to 13 min (45 k-points) on 4 vCPUs, summing to 29 min.", "r²SCAN+U single point, 20 runs (spin-polarised): from 62 s (15 atoms, 144 k-points, light settings) to 53 min (60 atoms, 64 k-points) on 16 vCPUs, summing to 2.0 h.", "r²SCAN+U search for the lowest filling of the orbitals, 3 runs (15 atoms, 18 k-points, spin-polarised, light settings): 82 s to 8.6 min each on 4 vCPUs, summing to 16 min.", "r²SCAN+U relaxation, with its SCF unconverged, 5 runs (spin-polarised): from 2.7 min (15 atoms, 180 k-points) to 31 min (15 atoms, 245 k-points, 8 steps) on 16 vCPUs, summing to 65 min.", "r²SCAN+U relaxation, 7 runs (spin-polarised): from 4.0 min (15 atoms, 96 k-points, 4 steps) to 75 min (15 atoms, 245 k-points, 14 steps) on 16 vCPUs, summing to 2.7 h.", "r²SCAN+U relaxation (15 atoms, 256 k-points, spin-polarised, 2 steps): 7.8 min on 32 vCPUs (Intel Xeon).", "r²SCAN+U single point, with its SCF unconverged (15 atoms, 256 k-points, spin-polarised): 3.3 min on 16 vCPUs (AMD EPYC).", "r²SCAN+U relaxation, unfinished (60 atoms, 36 k-points, spin-polarised): 5.0 h on 32 vCPUs (Intel Xeon).", "r²SCAN+U single point with band energies, 4 runs (15 atoms, spin-polarised): from 39 s (60 k-points, bands at 19 k-points) to 1.8 min (256 k-points, bands at 199 k-points) on 16 vCPUs (AMD EPYC), summing to 5.1 min.", "r²SCAN+U+SOC single point with band energies, 2 runs (15 atoms, 60 k-points): 4.5 min (bands at 19 k-points) and 27 min (with a search for the band edges over many further k-points) on 16 vCPUs.", "Together these used 270 vCPU-hours."]}}